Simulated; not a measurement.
{"formula": "SnSe5", "space_group": "C2/m", "property": "Seebeck coefficient against doping and temperature", "of": {"carriers": "electrons"}, "method": {"name": "Boltzmann equation at a constant relaxation time, on r²SCAN's bands with spin–orbit coupling and without rVV10", "program": "The DFT code and BoltzTraP2 26.3.1", "known_error": "In our tests on 18 doped crystals with gaps under 1 eV in r²SCAN, it missed 76 measured coefficients by 24 μV/K in the median, and nine in ten by under 100."}, "notes": ["BoltzTraP2 interpolated the bands from 686 k-points that symmetry leaves distinct, and misses further points near the edges by about 3 meV.", "The undoped values hang on the gap, and the coefficient above all on the assumption that electrons and holes have the same relaxation time. At 300 K they hold only for a perfect crystal, since a real one's defects can outnumber so few carriers. At 300 K the coefficient can be tens of μV/K off, since the sums count no state over 18 kT from the Fermi level.", "Each mass is that of one parabolic band with as many electrons and the same conductivity or Seebeck coefficient. Those are of the electrons alone, and count the undoped crystal's own among them.", "The values without an axis are for grains of all orientations side by side. In so low a symmetry the axes are the conductivity's principal ones, which are found anew at each doping and temperature.", "While one sign of carrier conducts, the coefficient depends on how the relaxation time changes with energy, and not on its length. The second set of values has scattering in proportion to the density of states, which in doped crystals missed measurements by more, nearly always falling short, and sometimes had the wrong sign.", "Doping only moves the Fermi level in the static crystal's bands, which is crude at 10²¹ per cm³. Phonon drag and polarons are left out, and whether the crystal can be so doped or so heated isn't calculated."], "caution": "Some of these results are doubtful; see the notes after them.", "values": {"net_doping_per_cm3": [1e+18, 1e+19, 1e+20, 1e+21], "seebeck_coefficient_microvolt_per_K": {"300 K": [-409, -219, -84, -28], "600 K": [-406, -324, -161, -56], "900 K": [-182, -302, -216, -82]}, "seebeck_coefficient_with_scattering_by_density_of_states_microvolt_per_K": {"300 K": [-355, -169, -32, -12], "600 K": [-412, -250, -83, -19], "900 K": [-299, -276, -130, -26]}, "seebeck_coefficient_by_axis_microvolt_per_K": {"best conducting": {"300 K": [-410, -219, -82, -26], "600 K": [-463, -323, -158, -53], "900 K": [-316, -344, -213, -79]}, "second": {"300 K": [-413, -224, -96, -31], "600 K": [-347, -342, -182, -63], "900 K": [-97, -282, -239, -90]}, "third": {"300 K": [-404, -213, -70, -22], "600 K": [-367, -302, -132, -44], "900 K": [-76, -238, -180, -67]}}, "conductivity_over_relaxation_time_1e18_per_ohm_m_s": {"300 K": [0.088, 0.87, 8.0, 67], "600 K": [0.11, 0.82, 7.8, 65], "900 K": [0.64, 1.0, 7.5, 62]}, "conductivity_over_relaxation_time_by_axis_1e18_per_ohm_m_s": {"best conducting": {"300 K": [0.13, 1.3, 12, 93], "600 K": [0.15, 1.2, 11, 90], "900 K": [0.79, 1.4, 11, 85]}, "second": {"300 K": [0.072, 0.72, 7.1, 85], "600 K": [0.1, 0.74, 7.6, 83], "900 K": [0.74, 1.1, 7.9, 79]}, "third": {"300 K": [0.063, 0.61, 5.1, 22], "600 K": [0.071, 0.53, 4.5, 22], "900 K": [0.41, 0.61, 3.9, 21]}}, "undoped_seebeck_coefficient_microvolt_per_K": {"300 K": -246, "600 K": -163, "900 K": -154}, "undoped_seebeck_coefficient_with_scattering_by_density_of_states_microvolt_per_K": {"300 K": -740, "600 K": -415, "900 K": -298}, "undoped_seebeck_coefficient_by_axis_microvolt_per_K": {"best conducting": {"300 K": -579, "600 K": -382, "900 K": -303}, "second": {"300 K": 115, "600 K": 20, "900 K": -62}, "third": {"300 K": -250, "600 K": -92, "900 K": -43}}, "undoped_conductivity_over_relaxation_time_1e18_per_ohm_m_s": {"300 K": 0.00014, "600 K": 0.061, "900 K": 0.62}, "undoped_conductivity_over_relaxation_time_by_axis_1e18_per_ohm_m_s": {"best conducting": {"300 K": 0.00017, "600 K": 0.072, "900 K": 0.74}, "second": {"300 K": 0.00016, "600 K": 0.07, "900 K": 0.72}, "third": {"300 K": 0.0001, "600 K": 0.042, "900 K": 0.4}}, "undoped_carriers_of_each_sign_per_cm3": {"300 K": 1100000000000000.0, "600 K": 5e+17, "900 K": 5.7e+18}, "fermi_level_above_the_conduction_band_bottom_eV": {"300 K": [-0.06, 0.01, 0.14, 0.43], "600 K": [-0.17, -0.05, 0.11, 0.42], "900 K": [-0.18, -0.12, 0.07, 0.4]}, "conductivity_mass_in_electron_masses": {"300 K": [0.32, 0.32, 0.35, 0.42], "600 K": [0.34, 0.34, 0.36, 0.43], "900 K": [0.36, 0.36, 0.38, 0.46]}, "seebeck_mass_in_electron_masses": {"300 K": [0.52, 0.52, 0.63, 0.93], "600 K": [0.61, 0.62, 0.73, 0.96], "900 K": [0.73, 0.74, 0.8, 0.96]}, "highest_power_factor_over_relaxation_time_1e10_W_per_m_K2_s": {"300 K": 8.2, "600 K": 26, "900 K": 48}, "doping_at_that_power_factor_per_cm3": {"300 K": 3e+20, "600 K": 4e+20, "900 K": 5e+20}, "seebeck_coefficient_at_that_power_factor_microvolt_per_K": {"300 K": -57, "600 K": -97, "900 K": -122}, "with_a_coefficient_of_at_least_100_microvolt_per_K": {"highest_power_factor_over_relaxation_time_1e10_W_per_m_K2_s": {"300 K": 5.3, "600 K": 26}, "doping_at_that_power_factor_per_cm3": {"300 K": 6e+19, "600 K": 4e+20}, "seebeck_coefficient_at_that_power_factor_microvolt_per_K": {"300 K": -100, "600 K": -100}}, "gap_of_these_bands_eV": 0.51}, "structure": {"cell": {"a": 12.601, "b": 3.793, "c": 6.462, "beta": 100.25}, "sites": [["Sn", "2a", 0, 0, 0], ["Se", "2d", 0, 0.5, 0.5], ["Se", "4i", 0.127, 0, 0.3845], ["Se", "4i", 0.372, 0, 0.1244]], "relaxed_in": "r²SCAN+rVV10", "starting_structure": "a calculated one from the Open Quantum Materials Database"}, "ground_state": {"method": "r²SCAN+rVV10", "program": "dft", "energy_above_hull_meV_per_atom": 102, "magnetic_order": "none"}, "notes_on_the_results": {"notes": ["The undoped crystal's own electrons and holes change the coefficient by 10 μV/K or more up to 10¹⁸ per cm³ at 600 K and up to 10¹⁹ at 900 K, and the second set's often at heavier doping and lower temperature too. Those values hang on the gap, and on giving electrons and holes the same relaxation time. r²SCAN usually makes a gap too narrow. HSE06 gives these bands a gap of 0.76 eV.", "The bands have a gap of 0.51 eV, against a gap of 0.52 eV without spin–orbit coupling.", "Within 0.3 eV of their bottom, the conduction bands have minima at a point near k = (0.02, 0.52, −0.5) (2 valleys), at the zone-boundary point k = (1, 0, −0.5) (one valley, 0.16 eV higher) and at a point near k = (0.43, 0, 0) (2 valleys, 0.20 eV higher). Here k is in the reciprocal axes of the conventional cell. Valleys with a barrier of under 15 meV between them count as one.", "The highest power factor is sought among the dopings of 10¹⁷ to 10²¹ per cm³ that give the coefficient the carriers' own sign, and leave the Fermi level within 0.5 eV of the gap. At 300 and 600 K its coefficient is under 100 μV/K in size, so the carriers' own conduction of heat would leave a poor thermoelectric.", "The remaining notes are on the crystal's structure and ground state.", "The crystal's relaxation began in space group P-1 with 6 atoms in the primitive cell, and ended within 0.03 Å of the higher symmetry of space group C2/m.", "In r²SCAN+rVV10, a gap as narrow as this crystal's is often half the real one, or less."]}, "run_times": {"this_property": ["r²SCAN single point, 2 runs (6 atoms): 6 s (72 k-points) and 12 s (288 k-points) on 4 vCPUs (AMD EPYC).", "r²SCAN single point with band energies (6 atoms, 168 k-points, bands at 436 k-points): 13 s on 16 vCPUs (AMD EPYC).", "r²SCAN single point with band energies, 2 runs (6 atoms, 168 k-points): 10 s (bands at 82 k-points) and 12 s (bands at 15 k-points) on 4 vCPUs (AMD EPYC).", "r²SCAN+SOC single point with band energies, 3 runs (6 atoms, 128 k-points): from 23 s (bands at 146 k-points) to 39 s (bands at 307 k-points) on 16 vCPUs (AMD EPYC), summing to 94 s.", "BoltzTraP2, band interpolation and Boltzmann transport (6 atoms, 7 bands, 686 irreducible k-points): 17 s on 4 vCPUs (AMD EPYC).", "BoltzTraP2, band interpolation and search for valleys (6 atoms, 7 bands, 686 irreducible k-points): 13 s on 4 vCPUs (AMD EPYC).", "Together these used 33 vCPU-minutes."]}}